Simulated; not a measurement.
{"formula": "BaTa8O14", "space_group": "Pbam", "property": "electric field gradients and quadrupole couplings", "method": {"name": "r²SCAN", "program": "dft", "known_error": "In our tests on 74 crystals, 83 quadrupole couplings of various elements lay typically 10% from the measured ones, and within 25% four times in five, though small ones can be far off."}, "notes": ["The gradients are for atoms at rest. Vzz is the tensor's principal value of largest size. A coupling is the size of eQVzz/h, for the isotope's tabulated quadrupole moment Q (Stone, IAEA, INDC(NDS)-0833, 2021). A site's number counts its element's sites in the structure's order.", "Spin–orbit coupling is left out, which can move the gradients at and beside Ta. In our tests it moved some heavy elements' by next to nothing, and Bi's in Bi₂Se₃ by over half."], "caution": "The crystal's structure or ground state is in some doubt; see the notes after the results.", "values": {"sites": {"Ba": {"Vzz_1e21_V_per_m2": -5.36, "asymmetry": 0.36, "isotope": "137Ba", "quadrupole_coupling_size_MHz": 30.6, "highest_NQR_line_MHz": 15.6}, "Ta1": {"Vzz_1e21_V_per_m2": -34.8, "asymmetry": 0.08, "isotope": "181Ta", "quadrupole_coupling_size_MHz": 2667, "highest_NQR_line_MHz": 571}, "Ta2": {"Vzz_1e21_V_per_m2": -22.3, "asymmetry": 0.77, "isotope": "181Ta", "quadrupole_coupling_size_MHz": 1707, "highest_NQR_line_MHz": 342}, "Ta3": {"Vzz_1e21_V_per_m2": -25.1, "asymmetry": 0.33, "isotope": "181Ta", "quadrupole_coupling_size_MHz": 1922, "highest_NQR_line_MHz": 407}, "O1": {"Vzz_1e21_V_per_m2": -1.96, "asymmetry": 0.2, "Vzz_axis": "at 89° to its shortest bond (to Ta)", "isotope": "17O", "quadrupole_coupling_size_MHz": 1.21, "highest_NQR_line_MHz": 0.36}, "O2": {"Vzz_1e21_V_per_m2": -2.65, "asymmetry": 0.24, "Vzz_axis": "at 89° to its shortest bond (to Ta)", "isotope": "17O", "quadrupole_coupling_size_MHz": 1.64, "highest_NQR_line_MHz": 0.487}, "O3": {"Vzz_1e21_V_per_m2": 1.97, "asymmetry": 0.16, "Vzz_axis": "towards a neighbouring Ta", "isotope": "17O", "quadrupole_coupling_size_MHz": 1.22, "highest_NQR_line_MHz": 0.363}, "O4": {"Vzz_1e21_V_per_m2": -3.1, "asymmetry": 0.17, "Vzz_axis": "at 22° to its shortest bond (to Ta)", "isotope": "17O", "quadrupole_coupling_size_MHz": 1.92, "highest_NQR_line_MHz": 0.573}, "O5": {"Vzz_1e21_V_per_m2": -2.43, "asymmetry": 0.42, "Vzz_axis": "at 87° to its shortest bond (to Ta)", "isotope": "17O", "quadrupole_coupling_size_MHz": 1.5, "highest_NQR_line_MHz": 0.437}, "O6": {"Vzz_1e21_V_per_m2": 2.22, "asymmetry": 0.45, "Vzz_axis": "towards a neighbouring Ta", "isotope": "17O", "quadrupole_coupling_size_MHz": 1.37, "highest_NQR_line_MHz": 0.397}}}, "structure": {"cell": {"a": 9.378, "b": 10.259, "c": 5.953}, "sites": [["Ba", "2a", 0, 0, 0], ["Ta", "4g", 0.1182, 0.3363, 0], ["Ta", "4h", 0.118, 0.8369, 0.5], ["Ta", "8i", 0.1231, 0.5757, 0.2296], ["O", "2b", 0, 0, 0.5], ["O", "2d", 0, 0.5, 0.5], ["O", "4g", 0.2422, 0.1572, 0], ["O", "4h", 0.2294, 0.677, 0.5], ["O", "8i", 0.0062, 0.7541, 0.2486], ["O", "8i", 0.243, 0.9124, 0.2529]], "relaxed_in": "r²SCAN", "starting_structure": "a guess, made by putting other elements into another crystal's structure, and relaxing or resizing it with learned potentials"}, "ground_state": {"method": "r²SCAN", "program": "dft", "energy_above_hull_meV_per_atom": 0, "magnetic_order": "none"}, "notes_on_the_results": {"notes": ["By Löwdin's projections, O2's p orbital along the axis of Vzz holds 1.71 electrons, and the two across it 1.64 each on average; O4's p orbital along the axis of Vzz holds 1.69 electrons, and the two across it 1.62 each on average; O5's p orbital along the axis of Vzz holds 1.69 electrons, and the two across it 1.63 each on average. These counts move charge from anions to cations, so they compare only between sites with like neighbours, and to about 0.03 electron. In our tests an imbalance of under 0.2 electron followed the gradient poorly.", "The remaining notes are on the crystal's structure and ground state.", "In r²SCAN, a gap as narrow as this crystal's is often half the real one, or less."]}, "run_times": {"this_property": ["r²SCAN single point with electric field gradients (46 atoms, 72 k-points): 29 s on 16 vCPUs (Intel Xeon).", "r²SCAN single point (46 atoms, 72 k-points): 53 s on 16 vCPUs (Intel Xeon).", "Together these used 22 vCPU-minutes."]}}